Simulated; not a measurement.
{"property": "adsorption energy", "adsorbate": "WOCl4", "adsorbate_name": "tetrachlorooxotungsten", "adsorbate_formula": "Cl4OW", "surface": "bare Ru(0001)", "series": ["Adsorption of compounds of W on bare Ru(0001), changing the ligands", "Adsorption of WOCl4 on the close-packed faces of bare metals, changing the metal", "Adsorption of WOCl4 on the metals, nitrides and oxides that meet in selective deposition, changing the surface", "Adsorption of WOCl4 on Ru(0001), changing how the surface is ended"], "definition": "The energy of the slab with one adsorbate, less those of the relaxed clean slab and the free adsorbate, so that a negative one means binding. It has no zero-point, thermal or spin–orbit term.", "method": "Plane-wave PAW DFT, with a dipole correction and Gaussian smearing of 0.2 eV, extrapolated to none. r²SCAN+rVV10 relaxed the slabs at a cutoff of 570 eV with a shifted 2×2 mesh, and their energies are single points with a shifted 3×3 mesh. rev-vdW-DF2 and vdW-DF2 each relaxed the lowest structure and its references again, with no search of its own (so a looser form may be lower in it) and with the slab scaled to its own lattice, at 510 eV (570 for vdW-DF2). The free adsorbate is in a box, at Γ with 0.01 eV of smearing. The DFT code's cutoffs are the middle of a smooth edge, and its single points have its search for lower electronic states. The slab's runs have no spin, and that with the adsorbate was tested for a magnetic state.", "slab": "The slab was cut from the bulk crystal, with 4 atomic layers. The lowest 2 are held at the bulk's places. Its cell has 64 Ru, and one adsorbate on one side, which is 0.99 per nm².", "search": "The learned potential PET-MAD with D3 and another learned potential proposed poses from 208 starts and 48 further moves. DFT took a few steps in 22 trials, and went on to relax 7. The search was for the whole molecule, and didn't look for its reactions, whose products may lie much lower. Starts were put in contact, so a barrier may lie between the gas and a structure here.", "known_errors": "Against 21 measured energies of atoms, CH₃, CO and NO on late transition metals, most at a higher coverage than ours, r²SCAN+rVV10 failed our check. It missed them by 0.55 eV on average (23% of their mean), always binding too strongly, and changes between like cases by 0.14 eV (38%). The other methods' errors in the energies were 20% in rev-vdW-DF2, 8% in vdW-DF2 and 8% in RPBE. For CO and NO alone r²SCAN+rVV10's error was 51%, and it put CO on another site on 4 of 5 metals where it is measured on top. None of those adsorbates had Cl or W. Against the RPA on its own structures, on Cu, Ru, Mo and TiN, r²SCAN+rVV10 bound molecules more strongly by 0.42 eV on average (44%, in 38 cases), and atoms and radicals by 0.45 eV (12%, in 17). rev-vdW-DF2 did so by 21% and 13%. In 70 random cases, two searches that were at least as thorough as this one differed by over 0.05 eV in five (by up to 1.2 eV, or about 50%), and in a sixth only one of them found a minimum with the molecule whole. So a lower structure is missed in a few per cent or more. In 25 cases, 1.3 to 2 times the area moved the energy by 0.02 eV on average (1%), and 0.19 at most. On ten metallic faces two more held layers moved CO's and O's energies by 0.06 eV on average (2%), and by 0.13 at most.", "outcome": "No start stayed whole when DFT relaxed it, even one that began with no bond to the surface, so there is no value for the whole adsorbate. The rest is for the lowest product of those starts or of the same at other sites, which needn't be the lowest that there is.", "energy_of_that_product_eV": {"r²SCAN+rVV10": -5.12, "rev-vdW-DF2": -4.53, "vdW-DF2": -3.23}, "agreement": "The 3 functionals agree on the sign. They span 1.89 eV, or 37% of r²SCAN+rVV10's value.", "in_r²SCAN+rVV10": {"geometry": {"about": "A bond here is a distance within 0.4 Å of the sum of two covalent radii, or 0.3 Å with H.", "binding": "It is split into Cl3OW (bonded to the surface's Ru) and Cl (bonded to the surface's Ru). Within the adsorbate 1 W–Cl bond opened.", "bonds_to_the_surface": {"adsorbate W (which had bonds to 4 Cl and 1 O) to surface Ru": {"ang": [2.44, 2.79], "bond_index_ICOBI": [0.92, 0.43]}, "adsorbate Cl (which had bonds to 1 W) to surface Ru": {"ang": [2.41, 2.42, 2.46, 2.49, 2.51, 2.67], "bond_index_ICOBI": [0.3, 0.3, 0.28, 0.26, 0.25, 0.19]}, "adsorbate O (which had bonds to 1 W) to surface Ru": {"ang": [2.11], "bond_index_ICOBI": [0.32]}}, "height_of_its_lowest_Cl_over_the_outermost_Ru_ang": 1.92, "its_most_changed_bonds_free_and_adsorbed_ang": {"W–Cl": [[2.286, 2.678], [2.286, 2.361], [2.286, 2.29]], "W–O": [[1.672, 1.765]]}, "largest_move_in_the_slab_but_for_H_ang": {"Ru": 0.15}, "shortest_distance_to_its_periodic_images_ang": 4.95}, "rVV10's_term_within_the_whole_eV": -0.93, "bader_charges_e": {"net_on_the_adsorbate's_atoms": -1.1, "at_its_closest_bonds_before_and_after": {"adsorbate W (which had bonds to 4 Cl and 1 O)": [2.61, 1.85], "adsorbate O (which had bonds to 1 W)": [-0.73, -0.93], "adsorbate Cl (which had bonds to 1 W)": [-0.47, -0.47], "surface Ru": [-0.06, -0.14]}}, "dipole_of_the_free_adsorbate_debye": 0.61, "work_function_clean_and_covered_eV": [5.15, 5.17], "d_band_centre_of_the_clean_site_from_the_fermi_level_eV": {"Ru": -1.59}, "other_relaxed_structures": [{"binding": "It is split into Cl3OW (bonded to the surface's Ru) and Cl (bonded to the surface's Ru). Within the adsorbate 1 W–Cl bond opened.", "energy_from_the_same_zero_eV": -5.05}], "structure": {"about": "In Å, from the slab's nearest atom, with z along the outward normal.", "cell_ang": [[10.788, 0.0, 0.0], [-5.394, 9.343, 0.0], [0.0, 0.0, 27.0]], "adsorbate": ["W -1.35 1.32 2.12", "O 0.03 0.22 2.10", "Cl 0.54 3.21 2.15", "Cl -2.95 -0.39 2.49", "Cl -2.21 2.58 3.83", "Cl -5.55 1.65 1.90"], "nearest_atoms_of_the_slab": ["Ru 0.00 0.00 0.00", "Ru -6.80 2.37 -0.04", "Ru -2.78 0.00 0.11", "Ru -1.44 2.41 -0.06", "Ru 1.29 2.40 -0.04", "Ru -4.14 2.40 -0.02", "Ru -5.48 0.04 -0.02", "Ru -0.08 4.66 0.00", "Ru 2.64 -0.01 -0.05", "Ru -4.11 -2.32 -0.04", "Ru 2.66 4.74 -0.05", "Ru -1.41 -2.34 -0.04", "Ru 1.29 -2.32 -0.04", "Ru -5.45 4.75 -0.04"]}}, "as_the_other_functionals_relaxed_it": {"rev-vdW-DF2": {"lattice_longer_by_percent": 0.5, "bond_from_its_W_to_Ru_ang": 2.45}, "vdW-DF2": {"lattice_longer_by_percent": 3.6, "bond_from_its_W_to_Ru_ang": 2.45}}, "orbital_levels_from_the_vacuum_eV": {"about": "An empty level within 1.2 eV of the vacuum is left out.", "r²SCAN+rVV10": {"free_adsorbate": {"highest_filled": -7.93, "lowest_empty": -5.57}}}, "runs_below": "They are those on the slab with its adsorbate, and any that ran out of memory. The references' had like inputs, and are left out with their warnings. The first steps were stopped after six on purpose, which the DFT code can call a failure.", "run_times": ["relaxations with a learned potential, and not DFT (70 atoms): 22 s on one shared H100.", "search for poses with the learned potential PET-MAD-S 1.6.0 and D3 (70 atoms): 475 s on 16 vCPUs (Intel Xeon).", "r²SCAN+rVV10 first steps from several poses in the DFT code, 6 runs (70 atoms): 256 to 1,004 s each on 8 vCPUs (AMD EPYC, Intel Xeon).", "r²SCAN+rVV10 relaxation, 7 runs (70 atoms): 133 to 1,552 s each on 8 vCPUs (AMD EPYC, Intel Xeon).", "r²SCAN+rVV10 single point (70 atoms): 1,332 s on 16 vCPUs (AMD EPYC).", "r²SCAN+rVV10 single point (70 atoms): 308 s on 8 vCPUs (AMD EPYC).", "rev-vdW-DF2 relaxation (70 atoms): 199 s on 8 vCPUs (AMD EPYC).", "rev-vdW-DF2 single point (70 atoms): 116 s on 8 vCPUs (Intel Xeon).", "vdW-DF2 relaxation (70 atoms): 378 s on 8 vCPUs (AMD EPYC).", "vdW-DF2 single point (70 atoms): 153 s on 8 vCPUs (Intel Xeon)."]}